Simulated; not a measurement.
{"step": "HCOOH* → HCO* + OH*", "face": "Ir(211)", "about": "Part of a network of reactions for the thermal atomic layer deposition of Ir on itself. The slab was cut from the crystal at rev-vdW-DF2's lattice (a = 3.859 Å), and is 8.5 Å thick, with its lowest 50% of atoms held. It has (111) terraces three atoms wide, between (100) steps. In rev-vdW-DF2's tests of this slab with Cl, CO and an adatom, a finer k-mesh than the energies' moved an energy of adsorption by up to 0.008 eV (0.4%), a wider cell (where the site was the same) by 0.009 eV (0.5%), and more held layers by 0.02 eV (1.2%), where the percentages are of those energies' mean size.", "method": "Plane-wave PAW DFT in our DFT code. rev-vdW-DF2 made the structures and vibrations, from starts that learned potentials proposed, and r²SCAN+rVV10, optB88-vdW and RPBE are single points on those structures. optB88-vdW is close kin to rev-vdW-DF2, so their agreement shows little, and RPBE has no dispersion, so it binds large fragments too weakly. A star marks what is adsorbed. Each fragment is alone in its cell on a clean face, where a film that grows is crowded and rough. Energies are electronic, with no zero-point energy unless they say so. The slab is Ir72, with its lowest 36 atoms held, in a cell of 1.09 nm² by 25 Å, with a dipole correction. Its k-mesh is 2×2 shifted for structures and 3×3 shifted for energies, which are extrapolated from a Gaussian smearing of 0.2 eV. Each energy had a search for lower electronic states. rev-vdW-DF2's also tested for a magnet, and the other methods have spin only where it found one. Wavenumbers are with the slab held still, so by the reduced mass the stretch of a bond to one of its atoms is too low, by up to about half where that atom is much the lighter. Reactants and products are each at their lowest found, and apart, from runs that aren't among those timed here. Free molecules and solids were relaxed in rev-vdW-DF2 too, in cells and meshes of their own, and each method has one cutoff for them and the slab. Atoms count as bonded within 1.22 times the sum of their covalent radii plus 0.1 Å, and hollows of different stacking aren't told apart.", "search": "The learned potential PET-MAD began 18 scans and 40 guesses with the bonds half made, and refined the lowest, which it also tried at 24 other places. Another learned potential climbed from 32 copies of the lowest tops. DFT tried 4 of the lowest paths, and a lower one may exist. Moves between sites and conformers are taken to be faster than the step. One calculator jumped between all these structures, which is the likely cause of any warning on its trajectory's energy.", "known_errors": ["Against 15 barriers of small molecules on Ru, Rh, Ir and NiAl, derived from measurements (three are those of functionals that match molecular beams, one of them RPBE), the mean absolute error was 0.41 eV (46% of the mean size) in rev-vdW-DF2, 0.50 (55%) in r²SCAN+rVV10, 0.35 (39%) in optB88-vdW and 0.16 (18%) in RPBE. On average rev-vdW-DF2 put the 7 from the gas 0.56 eV (77%) too low, the 5 splittings on the surface 0.29 eV (31%) too low and the 3 recombinations 0.28 eV (22%) too high. In rev-vdW-DF2, 29 differences between them of over 0.2 eV (0.87 on average) were 58% off, and 86% had the right sign. So rev-vdW-DF2 missed our pass mark (0.2 eV and 25%, with differences under 50% off and 85% right in sign). RPBE met it. Trends between faces are barely tested. No measured case had a halogen, a precursor or a large ligand, or was on Mo or a silicide.", "A random 162 steps were searched again on PET-MAD alone, about three times as hard and from another seed. In rev-vdW-DF2 its top was over 0.1 eV lower (about 14% of a typical barrier) in 24, and that much higher in 11. Only 10 of the lower ones were converged saddles that lead to the products, and those were at most 0.5 eV lower.", "As a test of the program alone, VASP made r²SCAN+rVV10 single points on the same structures for 1099 steps of smaller fragments without spin. Its barriers differed from our DFT code's by a mean 0.004 eV (0.6% of their mean size), and by at most 0.03."], "outcome": "The top is a saddle that was converged on DFT's forces, with a negative curvature along its mode. DFT relaxations from its two sides gave the structures before and after it. Those could stop at 0.05 eV/Å, so either may be a shelf and no true minimum.", "top_above_the_reactants_eV": {"rev-vdW-DF2": 0.48, "r²SCAN+rVV10": 0.46, "optB88-vdW": 0.47, "RPBE": 0.7, "range": "0.24 eV, 45% of their mean size (0.02 eV without RPBE)"}, "top_above_the_free_molecule_eV": {"rev-vdW-DF2": -0.63, "r²SCAN+rVV10": -0.89, "optB88-vdW": -0.65, "RPBE": 0.23, "range": "1.12 eV, 187% of their mean size (0.26 eV without RPBE)", "signs": "differ, but only by RPBE's"}, "reaction_energy_eV": {"rev-vdW-DF2": -0.89, "r²SCAN+rVV10": -1.03, "optB88-vdW": -0.88, "RPBE": -0.78, "range": "0.25 eV, 28% of their mean size (0.15 eV without RPBE)", "signs": "agree"}, "rates": {"about": "By transition-state theory, at kT/h over the highest in free energy of the top and the two sides, with no tunnelling, diffusion or count of equivalent paths. Where two fragments meet, a constant is per site, and is to be multiplied by both coverages. The adsorbate's atoms vibrate harmonically on a rigid slab, with imaginary modes and those under 50 cm⁻¹ raised to that, which understates the entropy of what is loosely bound.", "°C": [200, 300, 400], "forward": {"rev-vdW-DF2_zero_point_change_to_the_top_eV": -0.05, "rev-vdW-DF2_prefactor_over_the_top_at_300_°C_per_s": "3.7e+11", "log10_rate_constant_per_s": {"rev-vdW-DF2": [7.0, 7.8, 8.4], "r²SCAN+rVV10": [7.2, 8.0, 8.5], "optB88-vdW": [7.0, 7.8, 8.4], "RPBE": [4.6, 5.9, 6.8], "range": [2.6, 2.1, 1.7], "range_without_RPBE": [0.2, 0.2, 0.1]}}, "backward": {"rev-vdW-DF2_zero_point_change_to_the_top_eV": 0.01, "rev-vdW-DF2_prefactor_over_the_top_at_300_°C_per_s": "1.7e+12", "log10_rate_constant_per_s": {"rev-vdW-DF2": [-2.4, 0.1, 1.9], "r²SCAN+rVV10": [-3.7, -0.9, 1.0], "optB88-vdW": [-2.3, 0.2, 2.0], "RPBE": [-3.6, -0.8, 1.1], "range": [1.4, 1.1, 1.0], "range_without_RPBE": [1.4, 1.1, 1.0]}}, "from_the_gas": {"about": "Of an ideal gas that is trapped at every collision, and then either leaves or takes this step, on 15 sites a nm².", "collisions_per_site_and_s_at_10_Pa": [12000.0, 11000.0, 10000.0], "log10_chance_per_collision": {"rev-vdW-DF2": [0.0, -0.1, -0.3], "r²SCAN+rVV10": [0.0, 0.0, 0.0], "optB88-vdW": [0.0, -0.1, -0.2], "RPBE": [-7.3, -6.8, -6.4], "range": [7.3, 6.8, 6.4], "range_without_RPBE": [0.0, 0.1, 0.3]}}}, "in_rev-vdW-DF2": {"apart": {"HCOOH*": "O to 1 Ir", "HCO*": "C to 1 Ir; O to 1 Ir", "OH*": "O to 2 Ir"}, "along_the_path": {"before": {"eV_against_the_top_on_the_structures_mesh": -0.12, "parting_C2–O4_Å": 1.51, "bonded": "O to 1 Ir (×2); C to 1 Ir"}, "top": {"eV_against_the_top_on_the_structures_mesh": 0.0, "parting_C2–O4_Å": 1.9, "bonded": "O to 1 Ir (×2); C to 1 Ir"}, "after": {"eV_against_the_top_on_the_structures_mesh": -0.41, "parting_C2–O4_Å": 3.06, "bonded": "O to 1 Ir (×2); C to 1 Ir"}}, "at_the_top": {"bonds_to_the_slab_Å": {"O1–Ir(s)": [2.08], "C2–Ir(s)": [2.03], "O4–Ir(s)": [2.09]}, "own_bonds_Å": {"O1–C2": 1.29, "C2–H3": 1.1, "O4–H5": 0.98}, "bader_charge_e": -0.58, "bader_charges_e": {"O1": -1.03, "C2": 0.72, "H3": 0.09, "O4": -0.92, "H5": 0.55}, "work_function_eV": {"clean": 5.53, "with_it": 5.32}, "d_band_centre_of_the_bonded_atoms_when_clean_eV": -2.03, "largest_move_of_a_slab_atom_Å": 0.1, "wavenumbers_cm-1": "285i 132 181 217 378 407 415 582 672 856 939 1184 1229 2952 3569", "structure_Å": "O1 0.00 0.00 2.00; C2 0.64 -1.11 1.83; H3 0.97 -1.65 2.73; O4 -0.73 -2.37 1.40; H5 -1.54 -1.96 1.79; Ir(s) -0.44 0.61 0.06; Ir(s) 1.67 -1.21 0.08; Ir(s) -0.75 -2.02 -0.66"}}, "notes": ["No barrier was sought between the gas and its adsorbed state."], "run_times": ["a search for a fragment's poses with the learned potential PET-MAD (77 atoms): 428 s on 16 vCPUs (AMD EPYC).", "a search for a step's saddles with the learned potential PET-MAD (77 atoms): 524 s on 16 vCPUs (AMD EPYC).", "rev-vdW-DF2 search for a saddle and its ends in our DFT code, with the learned potential PET-MAD choosing the steps, 2 runs (77 atoms): 716 to 1,177 s each on 16 vCPUs (AMD EPYC, Intel Xeon).", "rev-vdW-DF2 relaxation of a slab in our DFT code (72 atoms): 37 s on 16 vCPUs (AMD EPYC).", "rev-vdW-DF2 single point on a slab in our DFT code, with a search for lower electronic states, 3 runs (72 to 77 atoms): 23 to 314 s each on 16 vCPUs (AMD EPYC).", "r²SCAN+rVV10 single point on a slab in our DFT code, with a search for lower electronic states, 2 runs (72 to 77 atoms): 120 to 242 s each on 16 vCPUs (AMD EPYC).", "optB88-vdW single point on a slab in our DFT code, with a search for lower electronic states, 2 runs (72 to 77 atoms): 48 to 237 s each on 16 vCPUs (AMD EPYC, Intel Xeon).", "RPBE single point on a slab in our DFT code, with a search for lower electronic states, 2 runs (72 to 77 atoms): 37 to 83 s each on 16 vCPUs (AMD EPYC, Intel Xeon).", "searches for saddles and their ends with a learned potential, and not DFT (77 atoms): 42 s on one shared H100.", "rev-vdW-DF2 force constants of an adsorbate by finite differences in our DFT code (77 atoms): 584 s on 16 vCPUs (AMD EPYC)."]}